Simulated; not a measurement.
{"material": "amorphous La₀.₈Sc₀.₂O₁.₅ on monolayer MoS₂", "family": "amorphous insulators on monolayer channels", "design": {"channel": "MoS2", "host": "La", "guest": "Sc", "share": 0.2, "nitrogen": 0}, "what": "one cell of amorphous La₀.₈Sc₀.₂O₁.₅", "formula": "La32Sc8O60", "method": "Quenched from the melt with the learned potential PET-MAD, which also gave the vibrations, and relaxed with its cell in r²SCAN (our DFT code). The gap with vibrations is from one snapshot, so its difference from the gap at rest is noisy. A gap is at Γ. It passes over one filled level for every 20 anions, and up to as many empty ones that are spread over fewer than ten atoms. The optical permittivity is from r²SCAN in VASP.", "check_against_measurements": {"summary": "This method failed its check, against 20 barriers for holes by photoemission on MoS₂ and WS₂ of one or more layers. A change of insulator was 1.31 eV off (root mean square), where 0.5 was allowed and predicting no change gives 1.28. The values were 1.0 eV off, and the worst, one each of TiO₂ and ZnO, 2.5 eV. Three changes of channel on silica were 0.95 eV off, against 0.57. Six conduction edges by internal photoemission were from 0.4 eV too low to 1.4 eV too high. These figures are from before hydrogen was tethered to the anions in the melt. The channel's gap, which the barrier for electrons subtracts, is unchecked, as are the density, the permittivity and the bonds.", "properties": {}}, "caveats": ["By our own rule, a cell is partly crystallised if its cations' strongest Bragg peak is over half a perfect crystal's. Glassy ones have 0.15 to 0.4 of it, and some lie between.", "The hybrid's gaps of these glasses can miss those of real films by about 2 eV either way. Silica's is 9.9 eV against a measured 8.9 (Afanas'ev and Stesmans, 2000)."], "quench_ps": 13.8, "partly_crystallised": false, "density_g_cm3": 5.807, "optical_permittivity_zz": 4.23, "gap_ev": {"r2scan": 4.135, "hse06": 5.182, "dielectric_dependent_pbe0": 5.797, "dielectric_dependent_pbe0_with_vibrations": 5.436}, "cations": {"La": {"anions_around": 6.5, "median_bond_angstrom": 2.461}, "Sc": {"anions_around": 5.5, "median_bond_angstrom": 2.084}}, "largest_force_left_ev_angstrom": 0.028, "structure_from_learned_potential": {"lattice_angstrom": [[11.776, 0.0, 0.0], [0.0, 11.776, 0.0], [0.0, 0.0, 11.776]], "sites_fractional": [["Sc", 0.606, 0.7003, 0.2192], ["Sc", 0.0003, 0.2674, 0.5636], ["O", 0.6035, 0.3547, 0.627], ["La", 0.5796, 0.5403, 0.9805], ["La", 0.8913, 0.4961, 0.1823], ["O", 0.4495, 0.9988, 0.1188], ["La", 0.3335, 0.7583, 0.9623], ["La", 0.4402, 0.4389, 0.5032], ["O", 0.8309, 0.145, 0.8984], ["O", 0.7075, 0.8913, 0.8439], ["La", 0.1239, 0.2631, 0.1863], ["O", 0.9973, 0.098, 0.2428], ["Sc", 0.6143, 0.428, 0.2537], ["La", 0.8001, 0.9135, 0.2437], ["O", 0.2576, 0.5579, 0.5691], ["O", 0.6497, 0.0904, 0.6416], ["O", 0.6929, 0.7916, 0.5722], ["Sc", 0.8713, 0.4562, 0.4489], ["O", 0.9522, 0.5848, 0.3605], ["O", 0.9529, 0.9459, 0.5968], ["La", 0.5917, 0.9409, 0.4797], ["La", 0.5078, 0.1793, 0.2029], ["Sc", 0.3502, 0.9557, 0.7072], ["O", 0.1573, 0.399, 0.8133], ["O", 0.7194, 0.7516, 0.3438], ["O", 0.4703, 0.0607, 0.3653], ["O", 0.7407, 0.0613, 0.3775], ["O", 0.7678, 0.4115, 0.3261], ["La", 0.7415, 0.4796, 0.7332], ["O", 0.3739, 0.1078, 0.6413], ["La", 0.1395, 0.495, 0.3925], ["O", 0.2175, 0.664, 0.086], ["La", 0.8826, 0.7515, 0.499], ["O", 0.0183, 0.4345, 0.5492], ["La", 0.5128, 0.2263, 0.758], ["La", 0.8368, 0.7622, 0.9557], ["La", 0.3463, 0.5013, 0.7762], ["Sc", 0.3972, 0.3284, 0.9984], ["O", 0.8466, 0.2796, 0.5031], ["La", 0.3381, 0.7324, 0.5106], ["O", 0.2328, 0.8658, 0.6107], ["O", 0.3257, 0.2209, 0.1228], ["La", 0.2832, 0.0611, 0.995], ["La", 0.3593, 0.9051, 0.2622], ["La", 0.3388, 0.5445, 0.1927], ["La", 0.3248, 0.1721, 0.4566], ["O", 0.2174, 0.9004, 0.1051], ["O", 0.7049, 0.6334, 0.849], ["O", 0.5065, 0.6167, 0.5869], ["O", 0.533, 0.3094, 0.3702], ["O", 0.3594, 0.3351, 0.652], ["O", 0.3149, 0.4747, 0.9897], ["O", 0.5653, 0.174, 0.9752], ["O", 0.5428, 0.5634, 0.3418], ["O", 0.2391, 0.6806, 0.3325], ["O", 0.4886, 0.4079, 0.1296], ["O", 0.9269, 0.4833, 0.7991], ["La", 0.0555, 0.0102, 0.4253], ["La", 0.6655, 0.2224, 0.496], ["O", 0.4946, 0.4002, 0.8642], ["O", 0.998, 0.3456, 0.3307], ["La", 0.8416, 0.2178, 0.2717], ["O", 0.9804, 0.7096, 0.6595], ["O", 0.1373, 0.4608, 0.1746], ["O", 0.1967, 0.6631, 0.8371], ["O", 0.7406, 0.3694, 0.9044], ["Sc", 0.7207, 0.2339, 0.0082], ["Sc", 0.629, 0.656, 0.4715], ["O", 0.9721, 0.8513, 0.3483], ["O", 0.7623, 0.0683, 0.1085], ["O", 0.9419, 0.9162, 0.8684], ["O", 0.2364, 0.0181, 0.3634], ["O", 0.6836, 0.8136, 0.1029], ["O", 0.138, 0.1757, 0.5284], ["O", 0.4925, 0.7969, 0.3717], ["O", 0.4641, 0.8665, 0.6135], ["O", 0.4581, 0.6493, 0.855], ["O", 0.4654, 0.6793, 0.1113], ["La", 0.0803, 0.551, 0.6948], ["La", 0.1224, 0.5306, 0.9825], ["O", 0.7669, 0.563, 0.5353], ["O", 0.2886, 0.3669, 0.3749], ["O", 0.9872, 0.2078, 0.7185], ["O", 0.6904, 0.5607, 0.1519], ["La", 0.6024, 0.9713, 0.9917], ["O", 0.1073, 0.1762, 0.9979], ["La", 0.2062, 0.2103, 0.7405], ["La", 0.8226, 0.0285, 0.7359], ["La", 0.0808, 0.8635, 0.7351], ["La", 0.9565, 0.0454, 0.0274], ["O", 0.2127, 0.0092, 0.808], ["O", 0.678, 0.2812, 0.1682], ["O", 0.9204, 0.3118, 0.0936], ["O", 0.437, 0.9125, 0.8606], ["La", 0.083, 0.766, 0.19], ["O", 0.9312, 0.8657, 0.1045], ["O", 0.347, 0.2139, 0.8769], ["La", 0.9533, 0.3096, 0.8865], ["La", 0.5797, 0.7691, 0.7445], ["O", 0.966, 0.6347, 0.0618]]}, "structure_after_r2scan": {"lattice_angstrom": [[11.985, -0.036, -0.222], [-0.036, 11.823, 0.056], [-0.222, 0.056, 11.638]], "sites_fractional": [["Sc", 0.6199, 0.6909, 0.1993], ["Sc", 0.9881, 0.2686, 0.566], ["O", 0.6033, 0.3611, 0.6243], ["La", 0.5895, 0.5272, 0.9681], ["La", 0.8972, 0.4902, 0.1702], ["O", 0.4629, 0.9819, 0.1334], ["La", 0.3364, 0.7449, 0.9696], ["La", 0.4617, 0.4458, 0.5029], ["O", 0.8251, 0.1442, 0.8874], ["O", 0.7039, 0.8933, 0.84], ["La", 0.154, 0.2341, 0.1809], ["O", 0.0009, 0.1045, 0.225], ["Sc", 0.6301, 0.4236, 0.2538], ["La", 0.7962, 0.9145, 0.2363], ["O", 0.2576, 0.5622, 0.5767], ["O", 0.6559, 0.1056, 0.6335], ["O", 0.6881, 0.8149, 0.5688], ["Sc", 0.8707, 0.4854, 0.4567], ["O", 0.9571, 0.5844, 0.3441], ["O", 0.9508, 0.9411, 0.5973], ["La", 0.5752, 0.9674, 0.4946], ["La", 0.5336, 0.1607, 0.2203], ["Sc", 0.3459, 0.9591, 0.7103], ["O", 0.1512, 0.3924, 0.8091], ["O", 0.7114, 0.7618, 0.332], ["O", 0.4469, 0.0681, 0.3761], ["O", 0.6922, 0.0774, 0.3459], ["O", 0.7936, 0.3956, 0.3343], ["La", 0.7444, 0.4849, 0.7165], ["O", 0.3776, 0.108, 0.6425], ["La", 0.1504, 0.5158, 0.3866], ["O", 0.2229, 0.6461, 0.0993], ["La", 0.8748, 0.7721, 0.4992], ["O", 0.0321, 0.4321, 0.5164], ["La", 0.513, 0.2306, 0.7526], ["La", 0.838, 0.7613, 0.9518], ["La", 0.337, 0.4929, 0.7744], ["Sc", 0.4056, 0.3126, 0.0051], ["O", 0.8407, 0.3636, 0.5893], ["La", 0.3341, 0.7375, 0.5206], ["O", 0.229, 0.88, 0.6034], ["O", 0.3447, 0.2024, 0.1287], ["La", 0.2983, 0.0471, 0.9935], ["La", 0.3472, 0.9208, 0.2753], ["La", 0.362, 0.5278, 0.1946], ["La", 0.3192, 0.1943, 0.4623], ["O", 0.2233, 0.8906, 0.1072], ["O", 0.7053, 0.6362, 0.8466], ["O", 0.513, 0.6248, 0.5826], ["O", 0.5587, 0.3153, 0.3731], ["O", 0.3652, 0.3376, 0.6436], ["O", 0.2995, 0.4405, 0.0151], ["O", 0.5675, 0.1692, 0.9692], ["O", 0.5538, 0.5673, 0.331], ["O", 0.2267, 0.7049, 0.3451], ["O", 0.5003, 0.4081, 0.1289], ["O", 0.9304, 0.4949, 0.8075], ["La", 0.0506, 0.0303, 0.4271], ["La", 0.7047, 0.2442, 0.5005], ["O", 0.4824, 0.3954, 0.8686], ["O", 0.9067, 0.1742, 0.4531], ["La", 0.8399, 0.2029, 0.2545], ["O", 0.995, 0.7057, 0.6374], ["O", 0.0972, 0.4289, 0.1954], ["O", 0.1953, 0.6481, 0.8422], ["O", 0.7283, 0.3692, 0.8886], ["Sc", 0.7225, 0.234, 0.9987], ["Sc", 0.6156, 0.6869, 0.4593], ["O", 0.9654, 0.8658, 0.3468], ["O", 0.763, 0.0695, 0.101], ["O", 0.9425, 0.9098, 0.8595], ["O", 0.2182, 0.0728, 0.3355], ["O", 0.6915, 0.8084, 0.0903], ["O", 0.1408, 0.1932, 0.5378], ["O", 0.4816, 0.8059, 0.3933], ["O", 0.4589, 0.8705, 0.6275], ["O", 0.4537, 0.6404, 0.8514], ["O", 0.4754, 0.6656, 0.1023], ["La", 0.0753, 0.5424, 0.6877], ["La", 0.1236, 0.5218, 0.9879], ["O", 0.7631, 0.5915, 0.5238], ["O", 0.3083, 0.3954, 0.3633], ["O", 0.9921, 0.197, 0.7221], ["O", 0.7032, 0.5542, 0.1466], ["La", 0.5999, 0.9692, 0.9869], ["O", 0.1203, 0.1626, 0.0016], ["La", 0.2002, 0.2043, 0.7455], ["La", 0.8204, 0.0221, 0.7301], ["La", 0.0814, 0.8612, 0.73], ["La", 0.9594, 0.0467, 0.0184], ["O", 0.2106, 0.004, 0.8091], ["O", 0.6819, 0.2861, 0.1603], ["O", 0.9023, 0.3006, 0.0749], ["O", 0.4276, 0.9116, 0.8738], ["La", 0.0822, 0.7665, 0.1914], ["O", 0.9299, 0.8698, 0.1013], ["O", 0.3493, 0.2055, 0.8778], ["La", 0.9423, 0.3111, 0.8729], ["La", 0.5786, 0.7634, 0.7436], ["O", 0.9731, 0.636, 0.0625]]}, "run_times": ["r²SCAN and HSE06 on the channel in our DFT code, 2 runs (3 to 12 atoms): 8 to 30 s each on 16 vCPUs (AMD EPYC, Intel Xeon).", "melt, quench and vibrations of the glass with PET-MAD, 6 runs (100 atoms): 1,864 to 2,225 s each on 4 vCPUs (AMD EPYC).", "r²SCAN relaxation of the glass in our DFT code, 6 runs (100 atoms): 293 to 573 s each on 16 vCPUs (AMD EPYC, Intel Xeon).", "levels of the glass in our DFT code, once with HSE06 and twice with dielectric-dependent PBE0, 6 runs (100 atoms): 297 to 589 s each on 16 vCPUs (AMD EPYC, Intel Xeon).", "melt and quench of the film with PET-MAD, 16 runs (112 atoms): 805 to 1,923 s each on 4 vCPUs (AMD EPYC, Intel Xeon).", "relaxation of the sheet on the film with PET-MAD and D3, 16 runs (148 atoms): 328 to 541 s each on 4 vCPUs (AMD EPYC).", "r²SCAN+rVV10 relaxation of the stack in our DFT code, 15 runs (148 atoms): 87 to 281 s each on 16 vCPUs (AMD EPYC, Intel Xeon).", "r²SCAN+rVV10 relaxation of the stack in our DFT code, with no result as it stopped with an error, 2 runs: 368 to 501 s each on 16 vCPUs (AMD EPYC, Intel Xeon)."]}